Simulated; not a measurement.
{"formula": "SrYAl3O7", "space_group": "Cmm2", "property": "phonon spectrum", "method": {"name": "harmonic phonons by finite displacements in r²SCAN", "program": "Our DFT code for the forces and phonopy 4.13 for the interpolation, with our own scripts for the force constants and sums", "known_error": "In our tests of r²SCAN, 11 of 136 crystals with a measured structure had an imaginary mode, and in 7 crystals whose lowest mode was at 20i to 73i cm⁻¹, VASP's lay within 9 cm⁻¹ of it."}, "notes": ["The force constants are from frozen waves at 6 distinct wavevectors, on a superlattice that is at least 10 Å across.", "The LO–TO splitting is from Born charges and ε∞ found by perturbation theory in our DFT code with r²SCAN.", "The optical frequencies at Γ are without the shift of the longitudinal modes.", "The zone's boundary is listed only where a wave doubles the cell.", "The dispersion's lines are in the reciprocal axes of the conventional cell, and run from Γ up to the wave that doubles the primitive cell. A point with * is interpolated, which is least sure for the lowest branches, and can make a real mode imaginary. At ζ = 0 the longitudinal modes have their shift for that direction.", "A negative frequency is an imaginary one.", "Wavevectors q are in the reciprocal axes of the conventional cell.", "The remaining notes are on the crystal's structure and ground state.", "The gap in r²SCAN is typically 20 to 30% too narrow, by our tests."], "caution": "Some of these results are doubtful; see the notes after them.", "values": {"has_imaginary_modes": true, "most_imaginary_frequency_cm-1": -35, "most_imaginary_at": "q = (1, 0, 1/2)", "highest_frequency_cm-1": 976, "optical_frequencies_at_gamma_cm-1": [49, 59, 84, 100, 122, 129, 130, 142, 168, 174, 182, 187, 188, 190, 198, 209, 215, 220, 231, 242, 250, 253, 261, 262, 274, 288, 290, 304, 309, 313, 328, 330, 354, 363, 366, 374, 386, 391, 398, 418, 433, 434, 487, 497, 508, 567, 583, 611, 615, 617, 621, 643, 656, 687, 693, 740, 754, 760, 776, 779, 792, 809, 810, 824, 830, 875, 879, 906, 947], "highest_longitudinal_frequency_at_gamma_cm-1": 976, "frequencies_at_zone_boundary_cm-1": {"q = (1, 0, 1/2)": [-35, 31, 86, 96, 97, 105, 120, 124, 138, 139, 149, 151, 154, 163, 181, 185, 188, 198, 218, 221, 223, 233, 238, 238, 242, 246, 257, 263, 272, 274, 284, 296, 296, 310, 325, 326, 338, 393, 396, 402, 417, 425, 446, 452, 457, 462, 468, 474, 567, 576, 581, 598, 632, 659, 659, 674, 679, 679, 741, 778, 784, 793, 800, 816, 828, 836, 839, 865, 866, 872, 885, 937], "q = (1/2, 1/2, 0)": [29, 50, 69, 82, 88, 98, 109, 113, 126, 138, 151, 160, 163, 168, 174, 191, 193, 209, 217, 223, 232, 235, 243, 250, 257, 257, 268, 274, 290, 293, 302, 305, 308, 315, 321, 343, 349, 357, 377, 392, 409, 420, 436, 450, 478, 480, 494, 506, 575, 588, 594, 612, 629, 632, 663, 669, 671, 674, 752, 760, 764, 768, 776, 799, 815, 816, 829, 865, 882, 894, 897, 962], "q = (1/2, 1/2, 1/2)": [49, 80, 91, 95, 99, 100, 115, 124, 128, 134, 139, 151, 152, 168, 172, 176, 191, 196, 208, 216, 222, 226, 239, 239, 253, 261, 266, 270, 276, 278, 284, 293, 294, 310, 314, 325, 366, 368, 386, 391, 403, 404, 457, 462, 464, 467, 480, 483, 580, 583, 588, 603, 615, 633, 660, 666, 683, 689, 755, 758, 781, 791, 803, 807, 816, 850, 855, 862, 862, 880, 886, 936], "q = (0, 0, 1/2)": [60, 77, 80, 98, 100, 104, 108, 119, 132, 133, 138, 140, 143, 158, 168, 180, 181, 194, 196, 203, 229, 238, 240, 245, 252, 258, 263, 272, 274, 280, 286, 308, 315, 321, 330, 331, 360, 376, 378, 379, 390, 397, 438, 444, 466, 479, 496, 499, 563, 591, 603, 607, 612, 625, 636, 678, 686, 691, 741, 773, 782, 788, 796, 811, 817, 829, 832, 864, 867, 892, 912, 936], "q = (1, 0, 0)": [66, 76, 78, 93, 95, 97, 101, 110, 123, 127, 134, 144, 153, 164, 165, 190, 195, 209, 214, 227, 232, 235, 245, 257, 263, 266, 275, 277, 280, 283, 293, 303, 314, 323, 328, 332, 343, 354, 390, 391, 414, 430, 448, 457, 464, 468, 473, 503, 576, 578, 605, 612, 634, 640, 660, 664, 678, 683, 741, 743, 764, 768, 783, 803, 814, 828, 843, 855, 874, 881, 915, 954]}, "dispersion_cm-1": {"(ζ, 0, 0)": {"ζ = 0": [0, 0, 0, 49, 59, 84, 100, 122, 129, 142, 146, 168, 174, 186, 188, 190, 193, 202, 209, 215, 220, 231, 242, 253, 261, 262, 268, 273, 288, 290, 309, 313, 313, 328, 330, 353, 366, 374, 375, 386, 398, 415, 433, 434, 470, 487, 497, 518, 567, 583, 611, 615, 621, 629, 643, 656, 687, 693, 740, 754, 760, 776, 783, 792, 810, 814, 824, 875, 879, 883, 906, 976], "ζ = 1/2*": [42, 57, 57, 76, 83, 105, 107, 119, 123, 137, 139, 154, 155, 164, 185, 185, 199, 201, 220, 221, 230, 239, 242, 251, 260, 262, 269, 272, 280, 292, 296, 315, 318, 326, 340, 344, 345, 352, 369, 386, 420, 422, 437, 449, 465, 485, 489, 508, 573, 579, 606, 616, 629, 639, 651, 667, 673, 683, 740, 750, 762, 775, 780, 800, 815, 816, 830, 869, 879, 894, 896, 968], "ζ = 1": [66, 76, 78, 93, 95, 97, 101, 110, 123, 127, 134, 144, 153, 164, 165, 190, 195, 209, 214, 227, 232, 235, 245, 257, 263, 266, 275, 277, 280, 283, 293, 303, 314, 323, 328, 332, 343, 354, 390, 391, 414, 430, 448, 457, 464, 468, 473, 503, 576, 578, 605, 612, 634, 640, 660, 664, 678, 683, 741, 743, 764, 768, 783, 803, 814, 828, 843, 855, 874, 881, 915, 954]}, "(0, ζ, 0)": {"ζ = 0": [0, 0, 0, 49, 59, 84, 100, 129, 130, 139, 158, 168, 174, 182, 187, 188, 190, 198, 209, 220, 223, 231, 242, 250, 254, 262, 266, 273, 288, 304, 304, 309, 313, 328, 330, 353, 363, 366, 386, 391, 398, 418, 432, 433, 452, 487, 500, 508, 567, 583, 611, 617, 619, 621, 643, 656, 687, 693, 754, 760, 776, 776, 779, 792, 809, 824, 830, 875, 876, 879, 907, 947], "ζ = 1/2*": [-9, 47, 60, 73, 89, 102, 105, 113, 127, 139, 150, 157, 161, 178, 182, 186, 198, 199, 206, 219, 231, 233, 241, 257, 258, 261, 262, 278, 280, 299, 304, 310, 320, 325, 333, 333, 351, 356, 360, 383, 424, 431, 439, 452, 457, 476, 495, 504, 576, 586, 593, 613, 624, 641, 651, 659, 679, 688, 750, 760, 762, 774, 780, 799, 812, 829, 829, 868, 874, 881, 911, 951], "ζ = 1": [66, 76, 78, 93, 95, 97, 101, 110, 123, 127, 134, 144, 153, 164, 165, 190, 195, 209, 214, 227, 232, 235, 245, 257, 263, 266, 275, 277, 280, 283, 293, 303, 314, 323, 328, 332, 343, 354, 390, 391, 414, 430, 448, 457, 464, 468, 473, 503, 576, 578, 605, 612, 634, 640, 660, 664, 678, 683, 741, 743, 764, 768, 783, 803, 814, 828, 843, 855, 874, 881, 915, 954]}, "(0, 0, ζ)": {"ζ = 0": [0, 0, 0, 49, 59, 84, 100, 122, 129, 130, 142, 168, 174, 182, 187, 190, 198, 203, 209, 215, 228, 242, 247, 250, 253, 261, 262, 274, 290, 300, 304, 309, 328, 330, 333, 354, 363, 373, 374, 386, 391, 398, 418, 434, 434, 487, 497, 508, 567, 585, 613, 615, 617, 627, 643, 656, 692, 693, 740, 754, 776, 776, 779, 809, 810, 822, 830, 875, 878, 906, 907, 947], "ζ = 1/4*": [43, 55, 60, 84, 92, 104, 105, 112, 124, 127, 143, 163, 165, 167, 173, 177, 193, 197, 198, 203, 226, 236, 246, 246, 248, 262, 269, 273, 285, 289, 293, 316, 322, 323, 331, 345, 363, 372, 376, 382, 390, 397, 428, 440, 445, 487, 497, 504, 565, 588, 609, 611, 616, 622, 639, 667, 689, 693, 741, 768, 775, 786, 786, 811, 818, 819, 830, 869, 873, 899, 910, 942], "ζ = 1/2": [60, 77, 80, 98, 100, 104, 108, 119, 132, 133, 138, 140, 143, 158, 168, 180, 181, 194, 196, 203, 229, 238, 240, 245, 252, 258, 263, 272, 274, 280, 286, 308, 315, 321, 330, 331, 360, 376, 378, 379, 390, 397, 438, 444, 466, 479, 496, 499, 563, 591, 603, 607, 612, 625, 636, 678, 686, 691, 741, 773, 782, 788, 796, 811, 817, 829, 832, 864, 867, 892, 912, 936]}}, "density_of_states": {"bin_width_cm-1": 50, "percent_of_modes": [1, 6, 9, 9, 9, 10, 7, 5, 4, 6, 0, 4, 5, 5, 1, 6, 6, 5, 1, 1], "percent_imaginary": 0.2}, "mean_frequency_cm-1": null, "zero_point_energy_meV_per_atom": null, "vibrational_entropy_J_per_K_mol_atoms": null, "isochoric_heat_capacity_J_per_K_mol_atoms": null}, "structure": {"cell": {"a": 10.906, "b": 11.109, "c": 5.118}, "sites": [["Sr", "4e", 0, 0.1611, 0], ["Y", "4d", 0.3405, 0, 0.0268], ["Al", "4c", 0.25, 0.25, 0.4998], ["Al", "4d", 0.1498, 0, 0.47], ["Al", "4e", 0, 0.3601, 0.5496], ["O", "2a", 0, 0, 0.3583], ["O", "2b", 0, 0.5, 0.7127], ["O", "4d", 0.1628, 0, 0.8054], ["O", "4e", 0, 0.3746, 0.2106], ["O", "8f", 0.1257, 0.2897, 0.6952], ["O", "8f", 0.2203, 0.122, 0.3034]], "relaxed_in": "r²SCAN", "starting_structure": "a calculated one from the Materials Project"}, "ground_state": {"method": "r²SCAN", "program": "our DFT code", "energy_above_hull_meV_per_atom": 18, "magnetic_order": "none"}, "notes_on_the_results": {"notes": ["There are imaginary modes at 1 of the 6 wavevectors that were calculated. The lowest calculated mode is 35i cm⁻¹ at q = (1, 0, 1/2). It has 68% of its kinetic energy on O and 22% on Y. O moves furthest. So the crystal would distort at 0 K, unless zero-point motion prevents it. Heat can make such a structure stable, which harmonic phonons can't show.", "The sums over the modes don't count as values, since they need every mode to be real. With every imaginary mode, which is 0.2% of all, taken as a real one of the same size, the sums over the zone give a mean frequency of 420 cm⁻¹, a zero-point energy of 78.1 meV per atom, and at 298 K an entropy of 17.9 and a heat capacity of 17.6 J/(K·mol of atoms). The lowest gap in the spectrum runs from 518 to 563 cm⁻¹."]}, "run_times": {"this_property": ["Our DFT code, r²SCAN single point (24 atoms, 64 k-points): 29 s on 4 vCPUs (AMD EPYC).", "Our DFT code, r²SCAN single point, 179 runs: from 10 s (24 atoms, 64 k-points) to 44 s (48 atoms, 32 k-points) on 16 vCPUs, summing to 66 min.", "Our DFT code, r²SCAN DFPT permittivity and Born charges with their ground state (24 atoms, 32 k-points, further k-points of its own for the field's response): 22 s on 16 vCPUs (AMD EPYC).", "phonopy, phonon spectrum and thermal properties from given force constants (24 atoms): 6 s on 4 vCPUs (AMD EPYC).", "phonopy, phonon density of states from given force constants (24 atoms): 2 s on 4 vCPUs (AMD EPYC).", "phonopy, phonon dispersion from given force constants (24 atoms): 2 s on 4 vCPUs (AMD EPYC).", "Together these used 18 vCPU-hours."]}}